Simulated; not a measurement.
{"formula": "SrBi2Nb2O9", "space_group": "Cmc2_1", "property": "relaxed structure and ground state", "method": {"name": "B3LYP", "program": "dft", "in_general": "The crystal is relaxed with density functional theory in a plane-wave PAW code, using B3LYP, a hybrid functional that was fitted to molecules, with a fifth of exact exchange, with spin. DFT starts from a learned potential's guess (PET-MAD or PET-OMat) where that lies near the starting structure, and from the starting structure too where the guess goes far. A few collinear magnetic orders are tried wherever a moment survives, and the relaxation keeps the starting symmetry unless such an order lowers it. All this is at 0 K, for perfectly ordered crystals, without zero-point energy, spin–orbit coupling, a Hubbard U or long-range dispersion forces. Here r²SCAN relaxes each crystal first and searches its magnetic orders. B3LYP then relaxes it again on a coarser k-mesh, and its energy is corrected to the usual mesh by the change that r²SCAN shows between the two. In HSE06, where we tested it, that leaves an error of about 2 meV per atom in an insulator, and up to 20 in a metal. Where both functionals give a crystal no moments and a gap of over 0.15 eV, and r²SCAN shows that the coarser mesh displaces its structure, that is corrected in the same way.", "caveats": ["Spin–orbit coupling, which is left out, may narrow this gap. In our tests on 266 insulators with bismuth, pooled over methods from PBE and r²SCAN to hybrids and G₀W₀, it took 0.45 eV off the gap in the median, and up to 1.7."]}, "structure": {"cell": {"a": 25.487, "b": 5.632, "c": 5.702}, "sites": [["Sr", "4a", 0, 0.2504, 0], ["Bi", "8b", 0.2001, 0.2167, 0.1073], ["Nb", "8b", 0.0814, 0.2508, 0.4982], ["O", "4a", 0, 0.2983, 0.4546], ["O", "8b", 0.0659, 0.0189, 0.7293], ["O", "8b", 0.0829, 0.4828, 0.1982], ["O", "8b", 0.1531, 0.1833, 0.4564], ["O", "8b", 0.2516, 0.4696, 0.2947]], "relaxed_in": "B3LYP", "starting_structure": "a calculated one from the Materials Project", "before_relaxation": {"space_group": "Cmc2_1", "cell": {"a": 25.405, "b": 5.648, "c": 5.688}, "sites": [["Sr", "4a", 0, 0.2484, 0], ["Bi", "8b", 0.2003, 0.2138, 0.0822], ["Nb", "8b", 0.0827, 0.2513, 0.4919], ["O", "4a", 0, 0.3065, 0.4506], ["O", "8b", 0.0653, 0.0242, 0.7326], ["O", "8b", 0.0863, 0.471, 0.1856], ["O", "8b", 0.1551, 0.1689, 0.4544], ["O", "8b", 0.2493, 0.4784, 0.291]]}}, "values": {"volume_Å3_per_atom": 14.62, "density_g_per_cm3": 6.78, "formation_energy_eV_per_atom": -2.468, "band_gap_eV": 4.31, "least_direct_gap_eV": 4.31, "magnetic_order": "none"}, "notes_on_the_results": {"notes": ["Relaxed SrBi₂Nb₂O₉: space group Cmc2_1, 28 atoms in the primitive cell, 14.62 Å³ per atom, 6.78 g/cm³", "Neighbours: Sr has 12 O (8 at 2.56 to 2.73 and 4 at 3.10 to 3.12 Å) [SrO₁₂ cuboctahedron]. Bi has 6 O at 2.14 to 2.83 Å [1 more O at 3.38 Å]. Nb has 6 O at 1.88 to 2.19 Å [NbO₆ octahedron, uneven bonds, angles 80 to 103°]. O1 has 2 Nb at 2.11 Å (160° apart) and 4 Sr (2 at 2.56 to 2.61 and 2 at 3.10 to 3.12 Å). O2 has 2 Nb at 1.90 and 2.19 Å (158° apart) and 2 Sr at 2.61 and 2.63 Å. O3 has 2 Nb at 1.89 and 2.15 Å (164° apart) and 2 Sr at 2.73 and 3.11 Å. O4 has 1 Nb at 1.88 Å and 2 Bi at 2.33 and 2.69 Å. O5 has 4 Bi (3 at 2.14 to 2.41 and 1 at 2.83 Å). The shortest Sr–Nb distance is 3.49 Å, Bi–Bi 3.75 Å and Bi–Nb 3.76 Å.", "Formation energy: −2.468 eV per atom, from fcc Sr (space group Fm-3m), rhombohedral Bi (space group R-3m), bcc Nb (space group Im-3m) and O₂ molecules.", "Magnetism: no moments.", "r²SCAN had relaxed the crystal to 13.90 Å³ per atom.", "Band gap (B3LYP): 4.31 eV, direct, at Γ. The conduction bands are as low at the zone-boundary point k = (1, 0, 0), to within 0.01 eV. Spin–orbit coupling, which is left out, may narrow this gap. In our tests on 266 insulators with bismuth, pooled over methods from PBE and r²SCAN to hybrids and G₀W₀, it took 0.45 eV off the gap in the median, and up to 1.7. On this structure r²SCAN's gap is 3.09 eV, and direct, at the zone-boundary point k = (1, 0, 0). Here k is in the reciprocal axes of the conventional cell."]}, "run_times": {"this_calculation": ["The learned potential PET-MAD, first guess at the structure, which DFT may not use (28 atoms): 14 s on 4 vCPUs (AMD EPYC).", "r²SCAN single point, 2 runs (28 atoms): 16 s (20 k-points) and 30 s (36 k-points, spin-polarised) on 4 vCPUs (AMD EPYC).", "r²SCAN single point, 2 runs (28 atoms, 100 k-points): 33 to 50 s each on 16 vCPUs (Intel Xeon).", "r²SCAN relaxation (28 atoms, 36 k-points, 8 steps): 29 s on 16 vCPUs (AMD EPYC).", "B3LYP relaxation (28 atoms, 20 k-points, 9 steps): 2.3 min on 16 vCPUs (Intel Xeon).", "r²SCAN single point with band energies, 2 runs (28 atoms, 20 k-points): 16 s (bands at 20 k-points) and 39 s (bands at 63 k-points) on 16 vCPUs.", "B3LYP single point with band energies (28 atoms, 20 k-points, bands at 3 k-points): 66 s on 16 vCPUs (Intel Xeon).", "Together these used 1.7 vCPU-hours."]}}